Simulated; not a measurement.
{"formula": "Tl6SeI4", "space_group": "P4/mnc", "property": "lattice thermal conductivity", "of": {"temperature_K": 300}, "method": {"name": "the phonons' Boltzmann equation with three-phonon, four-phonon and isotope scattering, and wave-like tunnelling between branches, on forces from r²SCAN+rVV10", "program": "The DFT code, phono3py 4.13 and FourPhonon 1.3, with our own scripts for the force constants", "known_error": "In our tests near 300 K, some in PBEsol, crystals that were too anharmonic for this method or had imaginary modes came out at 0.3 to 4 times the measured value."}, "notes": ["An element's sites are numbered in the order in which the structure lists them.", "Wavevectors q are in the reciprocal axes of the conventional cell.", "The vibrations are calculated without spin–orbit coupling, which can shift them with such heavy atoms.", "The remaining notes are on the crystal's structure and ground state.", "Without spin–orbit coupling, the gap in r²SCAN+rVV10 of a halide of Tl or Pb is typically about 10% too narrow.", "With spin–orbit coupling a gap in r²SCAN+rVV10 is usually too narrow, so it needn't be nearer the real one than the gap without."], "caution": "Some of these results are doubtful; see the notes after them.", "values": {"conductivity_W_per_m_K": null}, "structure": {"cell": {"a": 9.126, "c": 9.696}, "sites": [["Tl", "4e", 0, 0, 0.3064], ["Tl", "8h", 0.1106, 0.3181, 0], ["Se", "2a", 0, 0, 0], ["I", "8g", 0.1632, 0.6632, 0.25]], "relaxed_in": "r²SCAN+rVV10", "starting_structure": "a measured one from the Crystallography Open Database"}, "ground_state": {"method": "r²SCAN+rVV10", "program": "dft", "energy_above_hull_meV_per_atom": 0, "magnetic_order": "none"}, "notes_on_the_results": {"notes": ["The conductivity isn't settled, since in displacements as large as thermal motion's at 300 K the cubic forces are 31.5% of the harmonic ones, and we trust force constants of the lattice at rest only up to 30%. The fitted force constants give no imaginary phonon.", "Its phonons' widths are on average 8.7% of their frequencies, where we trust this perturbation theory only up to 8%. The solution itself came to 0.28 W/(m K), as a mean over directions. That and the figures below may be far off, and count as no values. In our tests, crystals that were too anharmonic mostly came out at 0.4 to 0.9 times their measured conductivities, but CuI at 4 times. The force constants were fitted to the forces in 62 randomly displaced supercells, with Born charges found by perturbation theory with r²SCAN.", "By direction, the solution came to 0.28 W/(m K) in the plane of a and b, and 0.27 along c.", "The heat capacity is 1.12 MJ/(m³ K). In displacements as large as classical thermal motion's, the cubic forces are 31% of the harmonic ones. The strongest bonds set that figure, which says little of a loosely held atom. Over all the modes, most of which carry little heat, the phonons' widths are on average 8.7% of their frequencies. Four-phonon collisions make 19% of the scattering of those that carry the heat.", "Half of the heat is carried by phonons below 18 cm⁻¹, and nine tenths below 74, in a spectrum that reaches 145 and whose widest gap runs from 90 to 111. Half is carried by free paths of over 3.7 nm, in modes that hold 2.3% of the heat capacity. Half is carried by phonons that are faster than 0.90 km/s, and half by those that live longer than 4.3 ps. These medians follow whichever modes still carry the heat, so more scattering can raise them.", "By frequency, in steps of 20 cm⁻¹ from zero, the shares of the heat are 57, 24, 7, 2, 0, 1 and 8%, with 1% above 140. By branch, counted from the lowest at each wavevector, the first 6 carry 15, 18, 16, 9, 5 and 3%, and the other 60 together 34%.", "These are the 8 modes with the largest shares of the heat on this mesh of 343 wavevectors, each with its number of equivalent wavevectors, its frequency, speed and lifetime, and their joint share: branch 3 at q = (1/7, 0, 0), ×4, 10 cm⁻¹, 1.9 km/s, 21 ps, 4.9%; branch 2 at q = (1/7, 0, 0), ×4, 6 cm⁻¹, 1.2 km/s, 51 ps, 4.6%; branch 2 at q = (1/7, 0, 1/7), ×8, 9 cm⁻¹, 1.1 km/s, 21 ps, 2.9%; branch 1 at q = (1/7, 0, 1/7), ×8, 8 cm⁻¹, 1.1 km/s, 22 ps, 2.8%; branch 3 at q = (0, 0, 1/7), ×2, 10 cm⁻¹, 2.1 km/s, 19 ps, 2.5%; branch 1 at q = (1/7, 0, 0), ×4, 6 cm⁻¹, 1.1 km/s, 26 ps, 2.3%; branch 3 at q = (1/7, 0, 1/7), ×8, 14 cm⁻¹, 1.5 km/s, 8.0 ps, 1.9%; branch 4 at q = (1/7, 1/7, 0), ×4, 14 cm⁻¹, 1.8 km/s, 11 ps, 1.9%. The modes nearest Γ also stand for the longer waves that the mesh misses, so their shares, and those of the lowest frequencies, depend on the mesh. The four-phonon rates are sampled at random, so the lifetime and share of a mode that is scattered mostly that way can be far off.", "It would be 17% higher without four-phonon scattering, the same with one isotope of each element, and the same by relaxation times. Tunnelling between modes gives 39% of it, or 0.11 W/(m K), which is left out of the shares of the heat above. Our own correction for the longest sound waves, which phono3py's mesh samples poorly, gives 7% of the conductivity. In grains of 100 nm, whose walls scatter every phonon, it is 0.26 W/(m K), or 93% as much. That includes 0.11 W/(m K) of tunnelling, which was calculated again with the walls' scattering added to the modes' widths. Of the heat in those grains, tunnelling aside, half is carried below 19 cm⁻¹ and nine tenths below 114, and the lowest three branches carry 44%. Tunnelling isn't calculated again for the mean values without four-phonon scattering and with one isotope of each element, but is held at 0.11 W/(m K).", "By the fitted force constants, the lowest optical mode at Γ is 13 cm⁻¹, with 61% of its kinetic energy on Tl (49% on Tl1 and 12% on Tl2) and 39% on I; and the lowest mode of the waves that double the cell, at M, is 9 cm⁻¹, with 59% of its kinetic energy on Tl (47% on Tl1 and 12% on Tl2) and 41% on I. Under 40 cm⁻¹ the fit can be off by tens of cm⁻¹, and can hide a weak instability. A mode can be low because its atoms are heavy, so these shares needn't show which atom is held most loosely.", "At 300 K its phonons are strongly damped. Heat then also shifts their frequencies, which is left out, and can change the value by a third or more.", "A separate calculation of its harmonic spectrum, by frozen waves, found no imaginary mode at its own wavevectors.", "The remaining notes are on the crystal's structure and ground state.", "The ground state's band edges weren't searched for again with spin–orbit coupling, so its gap with that may be too wide."]}, "run_times": {"this_property": ["Drawing of randomly displaced supercells: 2 s on 4 vCPUs (AMD EPYC).", "r²SCAN+rVV10 single point, 66 runs: from 14 s (88 atoms, 2 k-points) to 1.7 min (110 atoms, 2×2×2 k-mesh) on 16 vCPUs, summing to 40 min.", "r²SCAN DFPT permittivity and Born charges with their ground state (22 atoms, 3×3×3 k-mesh, 5×5×5 k-mesh for the density and further k-points of its own for the field's response): 4.3 min on 16 vCPUs (AMD EPYC).", "phono3py and FourPhonon, phonon Boltzmann transport with three-phonon scattering and randomly sampled four-phonon processes, after a fit of force constants to given forces (22 atoms, 343 three-phonon q-points): 3.2 min on 16 vCPUs (AMD EPYC).", "Together these used 13 vCPU-hours."]}}